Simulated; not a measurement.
{"property": "how strain changes a point defect's energies", "host": "L1₂ Al3Sc", "formula": "Al3Sc", "defect": "W on a site of Al", "symbol": "W_Al", "method": "Plane-wave PAW DFT, in a supercell of 108 sites with 6×6×6 k-points, Methfessel–Paxton smearing of 0.2 eV and the defect's own symmetry, at 0 K and without vibrations, dispersion or spin–orbit coupling. It started on that site and was rattled and relaxed, and no other site was searched. PBEsol relaxed the atoms to 0.005 eV/Å without strain, and to 0.01 at each strain of the series. r²SCAN and RPBE each moved the atoms again, without strain. Each method has its own lattice and elastic constants, and its cutoff's middle is 390 eV in PBEsol, 450 eV in r²SCAN and 390 eV in RPBE. Each relaxed cell was searched for lower electronic states of that symmetry. A strained one starts from the unstrained structure and magnetic order, so another form may come lower under strain. Dipoles come from the stress less the perfect supercell's, averaged over the defect's own symmetry.", "known_error": "On about 4×4×4 k-points the main method (PBEsol, or RPBE in Fe, Co and Ni) missed 63 measured volumes of solutes and vacancies in elemental metals by just over 25% of their mean size on average, with every clear sign right, which narrowly fails a mark that was set beforehand. It was worst in iron and for both vacancies that were checked, whose contractions came out about twice the measured ones. No compound was checked. The series' departures from straight lines depend on the k-mesh, and are unsure.", "definitions": "Strain and stress are positive in tension. The conventional cell's a lies along x and its b in the plane of x and y, and tensors are listed as xx, yy, zz, yz, xz and xy. The elastic dipole is minus the formation energy's slope in the strain, with the atoms' chemical potentials fixed. The relaxation volume is that energy's slope in the pressure, where 1 Å³ is 6.24 meV/GPa. It's the crystal's change of volume at a fixed number of sites. An atom's listed neighbours are only its nearest, and may leave out bonds that are over about a tenth longer. Under biaxial strain the crystal is a film on the named plane with a free face, and under uniaxial stress a bar along the named direction with free sides, both by linear elasticity. Slopes are for the printed orientation under each equivalent plane or direction. The series takes at each sign the one that lowers the energy most, as if the defect could turn.", "notes": [], "host_crystal": {"space_group": "Pm-3m", "a_b_c_Å": {"PBEsol": [4.071, 4.071, 4.071], "r²SCAN": [4.086, 4.086, 4.086], "RPBE": [4.138, 4.138, 4.138]}, "volume_per_atom_Å3": {"PBEsol": 16.87, "r²SCAN": 17.06, "RPBE": 17.71}, "bulk_modulus_GPa": {"PBEsol": 92, "r²SCAN": 94, "RPBE": 83}, "elastic_constants_in_PBEsol_GPa": {"C11": 192, "C12": 42, "C44": 78}}, "structure_in_PBEsol": {"point_group_within_0.04_Å": "4/mmm", "in_words": "One W has 8 Al at 2.78 Å and 4 Sc at 2.90 Å, and lies on a site of Al, which in the perfect crystal has 12 neighbours at a mean 2.88 Å.", "nearest_atoms_Å": ["W 0.00 0.00 0.00", "Al 1.98 -1.95 0.00", "Al 1.98 0.00 -1.95", "Al 1.98 0.00 1.95", "Al -1.98 -1.95 0.00", "Al -1.98 0.00 -1.95", "Al 1.98 1.95 0.00", "Al -1.98 0.00 1.95", "Al -1.98 1.95 0.00", "Sc 0.00 -2.05 -2.05", "Sc 0.00 -2.05 2.05", "Sc 0.00 2.05 -2.05", "Sc 0.00 2.05 2.05"]}, "Bader_charges_and_volumes_in_PBEsol": "W -1.94 e and 26.6 Å³; the perfect host's Al -0.36 e and 18.4 Å³; the perfect host's Sc +1.09 e and 12.2 Å³", "elastic_dipole_eV": {"PBEsol": [4.0, -0.3, -0.3, 0.0, 0.0, 0.0], "r²SCAN": [4.8, -0.3, -0.3, 0.0, 0.0, 0.0], "RPBE": [3.9, -0.2, -0.2, 0.0, 0.0, 0.0]}, "relaxation_volume_Å3": {"PBEsol": 2.0, "r²SCAN": 2.3, "RPBE": 2.2}, "slopes_of_the_formation_energy": {"meV_per_%_of_biaxial_strain": {"(0 0 1), (0 1 0)": {"PBEsol": -39, "r²SCAN": -46, "RPBE": -38}, "(1 0 0)": {"PBEsol": 23, "r²SCAN": 26, "RPBE": 21}}, "meV_per_%_of_strain_under_uniaxial_stress": {"[1 0 0]": {"PBEsol": -42, "r²SCAN": -49, "RPBE": -40}, "[0 1 0], [0 0 1]": {"PBEsol": 10, "r²SCAN": 11, "RPBE": 9}}}, "agreement_of_the_methods": "Each of the defect's volumes and slopes has 3 methods. Of the 5 that aren't close to zero, they agree on every sign, and their range is a median 19% of the largest size.", "series_in_PBEsol": {"hydrostatic_pressure": {"volume_change_%": [-1.5, 0.0, 1.5], "pressure_GPa": [1.42, 0.0, -1.33], "defect": {"change_in_formation_energy_meV": [18, 0, -16], "mean_distance_from_W_to_its_8_nearest_Al_Å": [2.772, 2.781, 2.79]}}, "biaxial_strain_on_(0 0 1)_unless_another_is_named": {"strain_%": [-2.0, -1.0, 0.0, 1.0, 2.0], "stress_GPa": [-4.75, -2.26, 0.0, 2.05, 3.88], "volume_change_per_unit_strain": 1.56, "defect": {"plane": ["(1 0 0)", "(1 0 0)", null, "(0 0 1)", "(0 0 1)"], "change_in_formation_energy_meV": [-62, -28, 0, -41, -86], "mean_distance_from_W_to_its_8_nearest_Al_Å": [2.78, 2.78, 2.781, 2.795, 2.808]}}, "uniaxial_stress_along_[1 0 0]_unless_another_is_named": {"strain_%": [-1.0, 0.0, 1.0], "stress_GPa": [-1.79, 0.0, 1.74], "volume_change_per_unit_strain": 0.64, "defect": {"direction": ["[0 1 0]", null, "[1 0 0]"], "change_in_formation_energy_meV": [-13, 0, -43], "mean_distance_from_W_to_its_8_nearest_Al_Å": [2.781, 2.781, 2.793]}}}, "run_times": ["PBEsol relaxation, in the DFT code (108 atoms): 24 s on 32 vCPUs (AMD EPYC).", "PBEsol relaxation and search for lower states of the perfect supercell, in the DFT code (108 atoms): 32 s on 32 vCPUs (AMD EPYC).", "PBEsol relaxation and search for lower states, in the DFT code (108 atoms): 214 s on 32 vCPUs (AMD EPYC).", "PBEsol relaxations and searches for lower states under strain of the perfect supercell, in the DFT code, 5 runs (108 atoms): 64 to 221 s each on 32 vCPUs (AMD EPYC).", "PBEsol relaxations and searches for lower states under strain, in the DFT code, 3 runs (108 atoms): 294 to 1,043 s each on 32 vCPUs (AMD EPYC).", "r²SCAN relaxation and search for lower states of the perfect supercell, in the DFT code (108 atoms): 53 s on 32 vCPUs (AMD EPYC).", "r²SCAN relaxation and search for lower states, in the DFT code (108 atoms): 330 s on 32 vCPUs (AMD EPYC).", "RPBE relaxation and search for lower states of the perfect supercell, in the DFT code (108 atoms): 46 s on 32 vCPUs (AMD EPYC).", "RPBE relaxation and search for lower states, in the DFT code (108 atoms): 228 s on 32 vCPUs (AMD EPYC)."]}